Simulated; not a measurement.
{"formula": "Sr5MgGa4", "space_group": "P4/mmm", "property": "plasma frequency and Fermi velocity", "method": {"name": "r²SCAN", "program": "The DFT code and BoltzTraP2 26.3.1", "known_error": "In our tests on 28 metals, its plasma frequencies missed the measured ones by 13% in the median and were mostly too high, most of all in the magnets Fe and FeSn, at 1.7 and 2.6 times the measured."}, "notes": ["BoltzTraP2 interpolated the bands from 200 irreducible k-points. The sums over the Fermi surface are at 300 K, without spin–orbit coupling. The plasma frequency is Drude's, unscreened. All electrons are taken to have one mean free path λ, which isn't calculated. Correlations that make electrons heavier are left out."], "values": {"plasma_frequency_eV": 4.46, "rms_fermi_velocity_1e5_m_per_s": 6.32, "resistivity_times_mean_free_path_1e-16_ohm_m2": 16.4, "lowest_plasma_frequency_eV": 3.67, "highest_plasma_frequency_eV": 4.81, "resistivity_times_mean_free_path_along_best_axis_1e-16_ohm_m2": 14.5, "resistivity_times_mean_free_path_along_worst_axis_1e-16_ohm_m2": 21.9}, "structure": {"cell": {"a": 3.893, "c": 20.183}, "sites": [["Sr", "1a", 0, 0, 0], ["Sr", "2g", 0, 0, 0.1914], ["Sr", "2g", 0, 0, 0.3807], ["Mg", "1d", 0.5, 0.5, 0.5], ["Ga", "2h", 0.5, 0.5, 0.0959], ["Ga", "2h", 0.5, 0.5, 0.2886]], "relaxed_in": "r²SCAN", "starting_structure": "a calculated one from the Alexandria database"}, "ground_state": {"method": "r²SCAN", "program": "dft", "energy_above_hull_meV_per_atom": 103, "magnetic_order": "none"}, "notes_on_the_results": {"notes": ["The plasma frequency is 4.81 eV in the ab plane and 3.67 along c, with a root mean square of 4.46. On their own k-mesh, these sums have 0.58 states per eV and atom at the Fermi level.", "The resistivity times λ is 14.5 × 10⁻¹⁶ Ω m² in the ab plane and 21.9 along c, with a harmonic mean of 16.4."]}, "run_times": {"this_property": ["r²SCAN single point with band energies (10 atoms, 144 k-points, bands at 44 k-points): 47 s on 4 vCPUs (Intel Xeon).", "r²SCAN single point with band energies, 4 runs (10 atoms, 144 k-points): from 6 s (bands at 84 k-points) to 20 s (bands at 320 k-points) on 16 vCPUs, summing to 42 s.", "BoltzTraP2, band interpolation and Boltzmann transport, 3 runs (10 atoms, 10 bands): from 8 s (44 irreducible k-points) to 10 s (84 irreducible k-points) on 4 vCPUs (Intel Xeon), summing to 27 s.", "Together these used 16 vCPU-minutes."]}}